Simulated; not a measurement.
{"formula": "ZrTi2Ni9", "space_group": "R3m", "property": "electric field gradients and quadrupole couplings", "method": {"name": "r²SCAN", "program": "our DFT code", "known_error": "In our tests on 74 crystals, 83 quadrupole couplings of various elements lay typically 10% from the measured ones, and within 25% four times in five, though small ones can be far off."}, "notes": ["The gradients are for atoms at rest. Vzz is the tensor's principal value of largest size. A coupling is the size of eQVzz/h, for the isotope's tabulated quadrupole moment Q (Stone, IAEA, INDC(NDS)-0833, 2021). A site's number counts its element's sites in the structure's order."], "caution": "Some of these results are doubtful; see the notes after them.", "structure": {"cell": {"a": 5.124, "c": 18.792}, "sites": [["Zr", "3a", 0, 0, 0], ["Ti", "3a", 0, 0, 0.2198], ["Ti", "3a", 0, 0, 0.4375], ["Ni", "9b", 0.1585, 0.8415, 0.778], ["Ni", "9b", 0.1631, 0.8369, 0.5511], ["Ni", "9b", 0.1733, 0.8267, 0.33]], "relaxed_in": "r²SCAN", "starting_structure": "a calculated one from the Materials Project"}, "values": {"sites": {"Zr": {"Vzz_1e21_V_per_m2": -2.0, "asymmetry": 0.0, "isotope": "91Zr", "quadrupole_coupling_size_MHz": 8.52, "highest_NQR_line_MHz": 2.55}, "Ti1": {"Vzz_1e21_V_per_m2": -1.24, "asymmetry": 0.0, "Vzz_axis": "along c", "isotope": "49Ti", "quadrupole_coupling_size_MHz": 7.43, "highest_NQR_line_MHz": 1.59}, "Ti2": {"Vzz_1e21_V_per_m2": -0.83, "asymmetry": 0.0, "Vzz_axis": "along c", "isotope": "49Ti", "quadrupole_coupling_size_MHz": 4.97, "highest_NQR_line_MHz": 1.07}, "Ni1": {"Vzz_1e21_V_per_m2": 2.24, "asymmetry": 0.98, "isotope": "61Ni", "quadrupole_coupling_size_MHz": 8.79, "highest_NQR_line_MHz": 5.05}, "Ni2": {"Vzz_1e21_V_per_m2": -3.77, "asymmetry": 0.46, "isotope": "61Ni", "quadrupole_coupling_size_MHz": 14.8, "highest_NQR_line_MHz": 7.64}, "Ni3": {"Vzz_1e21_V_per_m2": 3.5, "asymmetry": 0.39, "isotope": "61Ni", "quadrupole_coupling_size_MHz": 13.7, "highest_NQR_line_MHz": 7.02}}}, "ground_state": {"method": "r²SCAN", "program": "our DFT code", "energy_above_hull_meV_per_atom": 19, "magnetic_order": "none"}, "notes_on_the_results": {"notes": ["The gradient at Ni1, Ni2 and Ni3 is less sure than the known error says. In our repeats of gradients over 0.3 × 10²¹ V/m² that passed our other checks, our DFT code's and VASP's sizes differed by over a quarter at 17 of 48 sites of Ni and 12 of 44 of Ir, against 4% of all others.", "At Zr, Ni1, Ni2 and Ni3, a coarser mesh of k-points may change the gradient by up to a quarter, or by 0.04 × 10²¹ V/m² where it is small.", "Where the asymmetry is near 1, Vzz's sign and axis say little."]}, "run_times": {"this_property": ["Our DFT code, r²SCAN single point with electric field gradients (12 atoms, 1,600 k-points): 49 s on 16 vCPUs (Intel Xeon).", "Our DFT code, r²SCAN single point with electric field gradients (12 atoms, 675 k-points): 1.9 min on 4 vCPUs (Intel Xeon).", "Together these used 21 vCPU-minutes."]}}